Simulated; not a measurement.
{"title": "Selective deposition: binding and first reactions of Mo(cht)(CO)₃ [tricarbonyl(cycloheptatriene)molybdenum] on methylated amorphous SiO₂ (a model of SiOCH), with 2.8 Si–CH₃ and 1.4 OH per nm²", "notation": "A star marks what is bound to the surface. ·H marks a molecule or ligand that has taken up a hydrogen. cht is cycloheptatriene and CO is carbonyl.", "series": [{"series": "Selective deposition: Mo(cht)(CO)₃ [tricarbonyl(cycloheptatriene)molybdenum] on each surface", "what_changes": "the surface"}, {"series": "Selective deposition: each precursor on methylated amorphous SiO₂ (a model of SiOCH), with 2.8 Si–CH₃ and 1.4 OH per nm²", "what_changes": "the precursor"}], "method": {"slab": "The slab was cut from a glass that the learned potential PET-MAD-S 1.6 quenched from the melt, and that r²SCAN+rVV10 relaxed to zero stress. Its lower part is held, and the cut bonds there are capped with H or OH. That potential chose which silanols to condense, and CH₃ then took the place of four of the six OH that were left. One OH lies in the open, and the other is sheltered, on a Si that also bears a CH₃. r²SCAN+rVV10 relaxed that, and found none of a learned potential's annealed forms lower. For this record DFT relaxed all but the 34 held atoms of the slab's 109 (Si₂₉C₄H₂₀O₅₆), in a periodic cell of 12.05 by 12.04 Å at 91° (1.45 nm²) that is 32.5 Å high.", "dft": "Plane-wave PAW DFT, with a cutoff of 540 eV (around which the plane waves fade out), the Γ point alone, Gaussian smearing of 0.01 eV and a dipole correction. Each gas is one molecule in a box, at the same cutoff. Structures were converged on r²SCAN+rVV10's own forces, to 0.03 eV/Å unless a doubt says otherwise, by our optimiser, in which a learned potential only chooses the next point. Each energy is then a single point with a search for lower electronic states, magnetic ones included. The values in HSE06-D3(BJ), optB88-vdW, rev-vdW-DF2 and ωB97M-V are such single points on r²SCAN+rVV10's structures, and not those methods' own minima or saddles.", "search_for_poses": "Poses of the whole molecule were proposed by the learned potential PET-MAD-S 1.6.0 and another learned potential, from 240 starts and by brief heating. DFT relaxed 7 of the lowest. The bound state is the lowest that stayed whole, of those and of the reactions' own starts, and a lower one may exist.", "search_for_reactions": "The sorts of reaction were chosen by rule, from the molecule's groups and the face's sites. Each was searched with the potential PET-MAD (PET-MAD-S 1.6, learned from r²SCAN without spin), with D3(BJ) added, from many docked starts at a few sites of each kind and from the lowest poses, by climbing from half-made bonds and by driving them. A second search with a learned potential proposed further paths. DFT followed the likeliest paths of the likeliest sorts, going by their tops and by how firmly their products are held. A product is its own path's, and a lower one may lie at another site. A saddle has a negative curvature in DFT, and was followed down on both sides. No barrier was searched for between the gas, the bound state and a path's own start. A lower path, or another reaction altogether, may exist.", "warnings": "The optimiser's points go through the program's interface for dynamics, which can warn of a trajectory's energy whenever the search jumps to an unrelated structure. A real change of electronic state at a given structure shows against its single point, and is then listed as a doubt.", "states": "All of these are r²SCAN+rVV10's, unless a key names another method. An atom's number is its place in the cell, and a bonded neighbour is any atom within about 1.3 times the sum of the covalent radii, which at a saddle can be a mere contact. Energies count from the surface before the step, with any arriving gas far away. An imaginary wavenumber is from DFT's curvature along a direction that the optimiser's model gave, so its size is a lower limit. A slab's gap and edges are those of the whole thin slab at its k-points, surface states and underside included, so they aren't the material's own. Where a molecule has no bound empty level, its LUMO is a state of its box. The dipole is the whole cell's, and is positive where its positive end is on top. Lists of vibrations hold the other atoms still, and so can give a smaller imaginary one. Positions are those of the molecule and the atoms that hold it, with the vacuum along +z."}, "known_errors": ["This method's transition states missed our check against measurements: r²SCAN+rVV10 put 18 of 19, mostly of small molecules on silicon and metals, lower against the gas than experiments do, and was off by 0.38 eV on average (76% of their mean size, or 3.7 decades in a rate at 250 °C), and rev-vdW-DF2 by 0.30 eV (59%). A second check judged r²SCAN+rVV10's mean errors by pass marks that we fixed beforehand. Its measurements are mostly of small molecules, and its desorptions mostly of weakly bound ones, near 200 K. The 55 free-energy barriers to desorption from metals were 22% off, mostly too high, which passes, but is no better than guessing one value for all (rev-vdW-DF2 was 30% off, mostly too low, and misses). Without Au and Ag r²SCAN+rVV10's error is 32%, which would miss. The 31 on bare oxides and graphite were 18% off, which passes (rev-vdW-DF2 was 29% off, and misses). The 20 prefactors of desorption were 1.5 decades off, mostly too high, which only just passes, but is no better than guessing one value for all. The 16 free-energy barriers to a first reaction on metals were 26% off, mostly too low, which misses (rev-vdW-DF2 was 26% off, mostly too low, and misses). The 14 free-energy barriers to a layer's decomposition on metals were 51% off, mostly too high, which misses, and is no better than guessing one value for all (rev-vdW-DF2 was 50% off, and misses). The worst was four times too high, in a perfect layer that left its fragments no free site, and 3 more layers gave no value. The 10 chances that a precursor reacts at a collision were 4.2 decades off, too high in 8, which misses, and is no better than guessing one value for all (rev-vdW-DF2 was 4.0 decades off, too high in 8, and misses). About half of those references are our estimates from the dose that saturates a face, whereas the calculation is for its best site. The 12 chances that H₂ or CH₄ reacts at a collision with a metal were 1.6 decades off, too high in 12, which passes (rev-vdW-DF2 was 1.0 decades off, too high in 10, and passes). The 43 full layers' densities were 27% off, which misses. On metals the outcome was right for 42 of 43 molecules that react on heating, and 18 of 27 that leave whole, which misses. Another 5 of its slowest cases hadn't ended. No rate was checked for a precursor of Mo, Ru or Hf, on a native oxide, or for any precursor on a layer.", "In r²SCAN+rVV10, 39 bound states moved by 0.02 eV on average (1% of the binding), and by 0.2 eV at most. The tops of 34 fastest reactions moved by 0.11 eV (11% of the barrier): four were lower by 0.1 to 0.5 eV, and three were higher, the worst by 0.8 and 1.2 eV. Once a slower reaction's top fell by 0.5 eV, which made it the fastest. Both searches share their potentials and their rules for sites, so they can miss the same path.", "Outside the rates, energies are electronic ones, extrapolated to no smearing, with no zero-point, thermal or entropy terms and no spin–orbit coupling. They hold for this slab and coverage, and the slab's size wasn't varied for this case.", "The face is one ideal slab, without steps, defects or impurities other than any that its description names, and it carries one such molecule in each cell.", "These are calculated steps on ideal slabs, and no forecast of whether or where a film grows, even where the methods agree. A rule that we built on such steps called 22 of 50 published cases of selective deposition rightly (44%), where always saying “no selectivity” gets 25.", "The SiOCH slab may not be in its lowest form. "], "doubts": ["This is one patch of 1.5 nm² of one glass, whose sites differ from each other and from other patches'. It has strained small rings, and hollows about 5 Å deep. Its methyls are all on top, where a real low-k film also has them inside, and often pores.", "The loss of its triene wasn't among the sorts that were searched, and might be faster than any that is given."], "binding": {"value": {"quantity": "adsorption energy, which is negative where it binds. With its sign turned it's the barrier to desorption, if none lies in the way of adsorption", "eV": {"r²SCAN+rVV10": -0.82, "HSE06-D3(BJ)": -0.9, "optB88-vdW": -1.0, "rev-vdW-DF2": -0.72, "ωB97M-V": -0.85}, "agreement": "The slab's 5 methods with dispersion agree on the sign, and span 0.28 eV, or 34% of r²SCAN+rVV10's value."}, "relaxed_poses_above_the_lowest_in_r²SCAN+rVV10_eV": "0.00, 0.04, 0.06, 0.09, 0.11, 0.11, 0.15. These are the relaxations' own energies, before any search for a lower magnetic state.", "held_by": "1 hydrogen bond between its O and the face's H", "shortest_distances_Å": {"its O to the face's H": 1.93}, "states": {"the surface alone": {"bonded_neighbours_Å": {"H107": "O106 0.96"}, "bader_charges_e": {"H107": 0.61}, "gap_eV": {"r²SCAN+rVV10": 6.29, "HSE06-D3(BJ)": 7.33}, "band_edges_from_the_vacuum_eV": {"r²SCAN+rVV10": {"highest_filled": -7.73, "lowest_empty": -1.43}, "HSE06-D3(BJ)": {"highest_filled": -8.57, "lowest_empty": -1.24}}, "dipole_e_Å": -0.13}, "the free molecule": {"bonded_neighbours_Å": {"Mo110": "9 C at 1.97 to 2.45", "C126": "O127 1.15, Mo110 1.97", "O127": "C126 1.15"}, "bader_charges_e": {"Mo110": 1.34, "C126": 0.84, "O127": -1.2}, "homo_lumo_gap_eV": {"r²SCAN+rVV10": 2.43, "HSE06-D3(BJ)": 3.2}}, "the bound molecule": {"bonded_neighbours_Å": {"H107": "O106 0.97", "Mo110": "9 C at 1.94 to 2.47", "C126": "O127 1.17, Mo110 1.94", "O127": "C126 1.17"}, "bader_charges_e": {"H107": 0.64, "Mo110": 1.36, "C126": 0.78, "O127": -1.24, "sum over the atoms from the gas": 0.02}, "gap_eV": {"r²SCAN+rVV10": 2.55, "HSE06-D3(BJ)": 3.31}, "dipole_e_Å": -0.55}}, "vibrations": {"method": "r²SCAN+rVV10, harmonic, with imaginary wavenumbers written as negative", "moving_atoms": "C10H9MoO3", "zero_point_energy_less_the_reactants_eV": 0.04, "wavenumbers_per_cm": [3599, 3170, 3164, 3160, 3155, 3147, 3130, 3091, 3004, 2039, 1982, 1891, 1566, 1546, 1495, 1468, 1461, 1429, 1381, 1334, 1256, 1253, 1233, 1201, 1092, 1016, 1010, 989, 962, 941, 935, 899, 894, 892, 846, 808, 794, 714, 640, 608, 604, 568, 528, 509, 506, 482, 474, 460, 452, 446, 430, 428, 373, 289, 258, 239, 172, 136, 106, 102, 83, 80, 70, 63, 38, 36, 32, 25, 21]}, "positions_Å": "O106 -0.86 0.69 15.82; H107 -1.14 1.28 16.53; Mo110 2.04 2.45 18.24; C111 4.43 0.69 17.99; C112 3.01 0.24 17.74; C113 2.23 0.68 16.69; C114 2.35 1.91 15.97; C115 3.19 3.00 16.25; C116 4.10 3.14 17.35; C117 4.48 2.17 18.26; H118 4.81 0.16 18.87; H119 5.07 0.42 17.14; H120 2.67 -0.64 18.26; H121 1.33 0.12 16.46; H122 1.64 2.06 15.16; H123 3.05 3.88 15.63; H124 4.42 4.16 17.55; H125 5.05 2.51 19.11; C126 0.10 2.37 18.18; O127 -1.06 2.38 18.12; C128 1.72 4.31 18.81; O129 1.50 5.40 19.14; C130 2.03 1.84 20.13; O131 2.06 1.45 21.21"}, "reactions": [{"sort": "addition of the face's O–H to its cht ligand and its Mo", "equation": "O–H* + Mo(cht)(CO)₃ → O–Mo(CO)₃(cht·H)*", "reacting_bonds": {"where_the_path's_search_began": "at an OH bonded to one Si, with that group's own hydrogen", "bonds_to_form": ["H107–C112", "Mo110–O106"], "bonds_to_break": ["O106–H107"], "bonds_free_to_break_or_stay": ["Mo110–C112"]}, "outcome": "Two saddles were found on the path. Another proposed path has a saddle 0.11 eV lower in r²SCAN+rVV10, but was passed over, as its product was poorer or its other stages higher or not found.", "doubts": ["Some of these results are doubtful; see the notes after them."], "values": [{"quantity": "barrier, from the bound molecule to the highest saddle", "eV": {"r²SCAN+rVV10": 0.86, "HSE06-D3(BJ)": 1.0, "optB88-vdW": 0.88, "rev-vdW-DF2": 0.88, "ωB97M-V": 1.13}, "agreement": "The slab's 5 methods with dispersion span 0.27 eV, or 31% of r²SCAN+rVV10's value."}, {"quantity": "energy of the highest saddle, from the reactants apart", "eV": {"r²SCAN+rVV10": 0.04, "HSE06-D3(BJ)": 0.1, "optB88-vdW": -0.12, "rev-vdW-DF2": 0.16, "ωB97M-V": 0.28}, "agreement": "The slab's 5 methods with dispersion disagree on the sign, and span 0.40 eV, about a value near zero."}, {"quantity": "reaction energy with all the products on the surface, from the reactants apart", "eV": {"r²SCAN+rVV10": -0.65, "HSE06-D3(BJ)": -0.64, "optB88-vdW": -0.81, "rev-vdW-DF2": -0.48, "ωB97M-V": -0.79}, "agreement": "The slab's 5 methods with dispersion agree on the sign, and span 0.33 eV, or 51% of r²SCAN+rVV10's value."}], "states": [{"state": "the path's start", "is": "a minimum", "energy_eV": -0.66, "lengths_Å": {"H107–C112": 2.85, "Mo110–O106": 3.78, "O106–H107": 0.97, "Mo110–C112": 2.47}, "bonded_neighbours_Å": {"O106": "H107 0.97, Si71 1.61", "H107": "O106 0.97", "Mo110": "9 C at 1.97 to 2.47", "C112": "H120 1.08, C113 1.38, C111 1.51, Mo110 2.47"}, "bader_charges_e": {"O106": -1.46, "H107": 0.6, "Mo110": 1.33, "C112": -0.11, "sum over the atoms from the gas": 0.02}, "gap_eV": {"r²SCAN+rVV10": 2.49, "HSE06-D3(BJ)": 3.26}, "dipole_e_Å": -0.07}, {"state": "saddle 1", "is": "a saddle", "energy_eV": 0.01, "lengths_Å": {"H107–C112": 2.11, "Mo110–O106": 2.92, "O106–H107": 0.97, "Mo110–C112": 3.2}, "angles_deg": {"O106–H107–C112": 144, "Mo110–C112–H107": 61, "H107–O106–Mo110": 77, "C112–Mo110–O106": 57}, "imaginary_wavenumber_per_cm": 43, "bonded_neighbours_Å": {"O106": "H107 0.97, Si71 1.63", "H107": "O106 0.97", "Mo110": "C128 1.91, C130 1.98, C126 2.01, C115 2.29, C116 2.31, C117 2.38, C114 2.39", "C112": "H120 1.09, C113 1.35, C111 1.50"}, "bader_charges_e": {"O106": -1.46, "H107": 0.6, "Mo110": 1.38, "C112": -0.09, "sum over the atoms from the gas": 0.03}, "gap_eV": {"r²SCAN+rVV10": 2.09, "HSE06-D3(BJ)": 2.79}, "dipole_e_Å": -0.18, "other_bonds_since_the_reactants": "Mo110–C113 parted"}, {"state": "intermediate 1", "is": "a minimum", "energy_eV": -0.19, "lengths_Å": {"H107–C112": 1.94, "Mo110–O106": 2.36, "O106–H107": 1.0, "Mo110–C112": 3.5}, "other_bonds_since_the_reactants": "Mo110–C113 parted"}, {"state": "saddle 2", "is": "a saddle", "energy_eV": 0.04, "lengths_Å": {"H107–C112": 1.37, "Mo110–O106": 2.2, "O106–H107": 1.24, "Mo110–C112": 3.31}, "angles_deg": {"O106–H107–C112": 156, "Mo110–C112–H107": 51, "H107–O106–Mo110": 98, "C112–Mo110–O106": 50}, "imaginary_wavenumber_per_cm": 1009, "bonded_neighbours_Å": {"O106": "H107 1.24, Si71 1.62, Mo110 2.20", "H107": "O106 1.24, C112 1.37", "Mo110": "C128 1.95, C130 1.96, C126 2.02, C115 2.28, C116 2.31, C117 2.42, C114 2.50, O106 2.20", "C112": "H120 1.09, H107 1.37, C113 1.39, C111 1.51"}, "bader_charges_e": {"O106": -1.44, "H107": 0.42, "Mo110": 1.5, "C112": -0.15, "sum over the atoms from the gas": 0.2}, "gap_eV": {"r²SCAN+rVV10": 2.44, "HSE06-D3(BJ)": 3.16}, "dipole_e_Å": -0.01, "other_bonds_since_the_reactants": "Mo110–C113 parted"}, {"state": "the path's end", "is": "a minimum", "energy_eV": -0.65, "lengths_Å": {"H107–C112": 1.09, "Mo110–O106": 2.1, "O106–H107": 2.29, "Mo110–C112": 3.12}, "bonded_neighbours_Å": {"O106": "Si71 1.57, Mo110 2.10", "H107": "C112 1.09", "Mo110": "8 C at 1.97 to 2.54, O106 2.10", "C112": "H107 1.09, H120 1.09, C113 1.48, C111 1.52"}, "bader_charges_e": {"O106": -1.51, "H107": 0.05, "Mo110": 1.62, "C112": 0.07, "sum over the atoms from the gas": 0.67}, "gap_eV": {"r²SCAN+rVV10": 2.59, "HSE06-D3(BJ)": 3.42}, "dipole_e_Å": 0.48}], "vibrations_at_its_top": {"method": "r²SCAN+rVV10, harmonic, with imaginary wavenumbers written as negative", "moving_atoms": "C10H9MoO4", "zero_point_energy_less_the_reactants_eV": -0.07, "wavenumbers_per_cm": [3174, 3158, 3150, 3144, 3136, 3121, 3044, 2973, 2055, 1984, 1947, 1609, 1543, 1513, 1477, 1463, 1439, 1433, 1390, 1350, 1276, 1250, 1226, 1194, 1157, 1112, 1037, 996, 978, 961, 945, 920, 912, 896, 852, 835, 805, 794, 761, 630, 616, 606, 568, 551, 534, 503, 485, 480, 467, 451, 429, 419, 401, 384, 313, 296, 237, 228, 195, 137, 127, 110, 99, 91, 83, 77, 70, 59, 49, 36, 22, -1007]}, "positions_Å": {"saddle 2": "Si71 10.29 0.66 14.51; O106 11.15 0.56 15.88; H107 11.21 -0.61 16.25; Mo110 11.90 1.52 17.72; C111 9.95 -1.09 17.95; C112 11.11 -1.64 17.15; C113 12.45 -1.48 17.49; C114 13.07 -0.59 18.39; C115 12.52 0.18 19.45; C116 11.15 0.49 19.64; C117 10.14 0.19 18.73; H118 9.11 -0.94 17.27; H119 9.61 -1.85 18.67; H120 10.88 -2.52 16.55; H121 13.15 -2.02 16.87; H122 14.15 -0.60 18.36; H123 13.22 0.55 20.19; H124 10.92 1.17 20.46; H125 9.20 0.70 18.91; C126 13.36 2.17 16.48; O127 14.22 2.53 15.82; C128 12.71 2.84 18.90; O129 13.16 3.69 19.54; C130 10.58 2.97 17.65; O131 9.83 3.83 17.80", "the path's end": "Si71 10.35 0.71 14.57; O106 11.28 0.71 15.84; H107 12.04 -1.43 16.13; Mo110 12.15 1.44 17.60; C111 11.11 -1.59 18.05; C112 12.34 -1.64 17.16; C113 13.47 -0.73 17.49; C114 13.74 0.00 18.63; C115 12.84 0.54 19.60; C116 11.42 0.43 19.59; C117 10.71 -0.26 18.63; H118 10.27 -1.99 17.47; H119 11.24 -2.28 18.89; H120 12.74 -2.66 17.14; H121 14.31 -0.82 16.81; H122 14.76 0.37 18.73; H123 13.29 1.12 20.40; H124 10.89 1.10 20.27; H125 9.64 -0.05 18.60; C126 13.41 2.21 16.21; O127 14.16 2.58 15.43; C128 12.90 2.97 18.59; O129 13.29 3.93 19.11; C130 10.64 2.74 17.69; O131 9.80 3.49 17.91"}, "notes_on_the_results": {"doubts": ["Another proposed path, which might be lower, came to nothing in DFT. It reacted in another way first."]}}, {"sort": "loss of its CO to the gas", "equation": "Mo(cht)(CO)₃ → Mo(cht)(CO)₂* + CO", "reacting_bonds": {"where_the_path's_search_began": "at an OH bonded to one Si", "bonds_to_form": ["Mo110–O106"], "bonds_to_break": ["Mo110–C128"]}, "outcome": "One saddle was found on the path.", "values": [{"quantity": "barrier, from the bound molecule to the highest saddle", "eV": {"r²SCAN+rVV10": 1.74, "HSE06-D3(BJ)": 1.79, "optB88-vdW": 1.75, "rev-vdW-DF2": 1.76, "ωB97M-V": 1.6}, "agreement": "The slab's 5 methods with dispersion span 0.19 eV, or 11% of r²SCAN+rVV10's value."}, {"quantity": "energy of the highest saddle, from the reactants apart", "eV": {"r²SCAN+rVV10": 0.92, "HSE06-D3(BJ)": 0.89, "optB88-vdW": 0.75, "rev-vdW-DF2": 1.03, "ωB97M-V": 0.75}, "agreement": "The slab's 5 methods with dispersion agree on the sign, and span 0.28 eV, or 30% of r²SCAN+rVV10's value."}, {"quantity": "reaction energy with all the products on the surface, from the reactants apart", "eV": {"r²SCAN+rVV10": 0.8, "HSE06-D3(BJ)": 0.69, "optB88-vdW": 0.64, "rev-vdW-DF2": 0.94, "ωB97M-V": 0.44}, "agreement": "The slab's 5 methods with dispersion agree on the sign, and span 0.50 eV, or 62% of r²SCAN+rVV10's value."}, {"quantity": "reaction energy with the by-product in the gas, from the reactants apart", "eV": {"r²SCAN+rVV10": 0.99, "HSE06-D3(BJ)": 0.86, "optB88-vdW": 0.86, "rev-vdW-DF2": 1.08, "ωB97M-V": 0.61}, "agreement": "The slab's 5 methods with dispersion agree on the sign, and span 0.47 eV, or 47% of r²SCAN+rVV10's value."}, {"quantity": "desorption energy of the by-product, which includes the surface's relaxation afterwards, with no barrier searched for", "eV": {"r²SCAN+rVV10": 0.19, "HSE06-D3(BJ)": 0.17, "optB88-vdW": 0.22, "rev-vdW-DF2": 0.14, "ωB97M-V": 0.17}, "agreement": "The slab's 5 methods with dispersion agree on the sign, and span 0.08 eV, or 42% of r²SCAN+rVV10's value."}], "states": [{"state": "the saddle", "is": "a saddle", "energy_eV": 0.92, "lengths_Å": {"Mo110–O106": 2.41, "Mo110–C128": 2.71}, "angles_deg": {"C128–Mo110–O106": 71}, "imaginary_wavenumber_per_cm": 82, "bonded_neighbours_Å": {"O106": "H107 0.96, Si71 1.65, Mo110 2.41", "Mo110": "8 C at 1.92 to 2.55, O106 2.41", "C128": "O129 1.14"}, "bader_charges_e": {"O106": -1.44, "Mo110": 1.4, "C128": 1.07}, "gap_eV": {"r²SCAN+rVV10": 2.45, "HSE06-D3(BJ)": 3.16}, "dipole_e_Å": -0.32}, {"state": "the path's end", "is": "a minimum", "energy_eV": 0.8, "lengths_Å": {"Mo110–O106": 2.28, "Mo110–C128": 3.65}, "bonded_neighbours_Å": {"O106": "H107 0.96, Si71 1.65, Mo110 2.28", "Mo110": "8 C at 1.92 to 2.50, O106 2.28", "C128": "O129 1.13"}, "bader_charges_e": {"O106": -1.43, "Mo110": 1.38, "C128": 1.19}, "gap_eV": {"r²SCAN+rVV10": 2.37, "HSE06-D3(BJ)": 3.2}, "dipole_e_Å": -0.43}, {"state": "the surface after the step", "is": "a minimum", "lengths_Å": {"Mo110–O106": 2.3}, "bonded_neighbours_Å": {"O106": "H107 0.96, Si71 1.65, Mo110 2.30", "Mo110": "8 C at 1.92 to 2.51, O106 2.30"}, "bader_charges_e": {"O106": -1.44, "Mo110": 1.36}, "gap_eV": {"r²SCAN+rVV10": 2.33, "HSE06-D3(BJ)": 3.15}, "band_edges_from_the_vacuum_eV": {"r²SCAN+rVV10": {"highest_filled": -4.54, "lowest_empty": -2.21}, "HSE06-D3(BJ)": {"highest_filled": -5.01, "lowest_empty": -1.86}}, "dipole_e_Å": -0.43}]}], "rates": {"about": "Rates are by transition-state theory, from each named method's energies on r²SCAN+rVV10's structures, with a value for each temperature. The spread is the range of the methods' logarithms. rev-vdW-DF2 and optB88-vdW are close kin, so their agreement shows little. Gases are ideal, with their translation, rigid rotation, symmetry number and spin. Calculated vibrations are r²SCAN+rVV10's harmonic ones, of the whole molecule and of the surface's light atoms that it engages. A small imaginary one counts as real, and any under 50 cm⁻¹ is raised to that. Estimated vibrations come from a rule of ours, which turns a gas's rigid motions into soft vibrations and is fitted to calculated ones, so their prefactors are only typical ones. On 919 calculated states, most of them outside that fit, it misses the free energy's thermal part by 12% on average (about 13-fold in a rate at 280 °C), and by far more with bulky ligands, so it's shifted to match a like calculated state where there is one. Every site is taken to cover 0.2 nm², to match the calculated one, to ignore its neighbours and to trap each molecule that strikes it while it's empty. Desorption follows from that by detailed balance. “At once” marks a constant over kT/h, about 10¹³ s⁻¹, where this theory fails and no spread is given. A reaction's rate is how fast an unreacted site is converted for good, if that were its only reaction. A product can fall back until its by-product leaves, or until a further step uses it up, which is assumed to take a second. Only the time that a site spends unreacted is counted, so a rate can exceed that step's. The rate includes the wait for a molecule, so it can't exceed the collisions, and methods that all reach that limit may still differ on the barrier. Tunnelling, other conformers and a weakly bound molecule's free gliding are left out, so the spread isn't the whole error. These are single steps on an ideal face, and not rates of growth.", "celsius": [150, 250, 350, 450], "gas_pressure_Pa": 10, "log10_collisions_with_a_site_per_second": [4.2, 4.1, 4.1, 4.1], "the_whole_molecule": {"vibrations": "calculated", "entropy_of_adsorption_J_per_mol_K_at_250_C_and_1_bar": -203, "desorption": {"log10_prefactor_per_second_at_250_C": 18.5, "arrhenius_activation_energy_eV_at_250_C": {"r²SCAN+rVV10": 0.71, "rev-vdW-DF2": 0.61, "optB88-vdW": 0.88, "HSE06-D3(BJ)": 0.79, "ωB97M-V": 0.74}, "log10_rate_constant_per_second": {"r²SCAN+rVV10": [10.0, 11.7, 12.8, "at once"], "rev-vdW-DF2": [11.2, 12.6, "at once", "at once"], "optB88-vdW": [8.0, 10.0, 11.4, 12.3], "HSE06-D3(BJ)": [9.1, 10.9, 12.1, 12.9], "ωB97M-V": [9.7, 11.4, 12.5, "at once"], "spread": [3.2, 2.6, null, null]}}, "log10_share_of_sites_taken_if_it_did_not_react": {"r²SCAN+rVV10": [-5.8, -7.5, -8.6, -9.4], "rev-vdW-DF2": [-7.0, -8.5, -9.5, -10.1], "optB88-vdW": [-3.8, -5.9, -7.2, -8.2], "HSE06-D3(BJ)": [-4.9, -6.7, -8.0, -8.9], "ωB97M-V": [-5.5, -7.3, -8.4, -9.2], "spread": [3.2, 2.6, 2.3, 1.9]}}, "reactions": [{"equation": "O–H* + Mo(cht)(CO)₃ → O–Mo(CO)₃(cht·H)*", "note": "By r²SCAN+rVV10 at 150 °C its product mostly falls back, so its rate rests on the assumed further step, and would be higher if that is quicker.", "vibrations": "calculated", "over_its_transition_state_from_the_bound_molecule": {"log10_prefactor_per_second_at_250_C": 11.9, "arrhenius_activation_energy_eV_at_250_C": {"r²SCAN+rVV10": 0.75, "rev-vdW-DF2": 0.76, "optB88-vdW": 0.76, "HSE06-D3(BJ)": 0.89, "ωB97M-V": 1.01}, "log10_rate_constant_per_second": {"r²SCAN+rVV10": [3.0, 4.7, 5.9, 6.7], "rev-vdW-DF2": [2.8, 4.6, 5.7, 6.6], "optB88-vdW": [2.8, 4.6, 5.7, 6.6], "HSE06-D3(BJ)": [1.4, 3.4, 4.7, 5.7], "ωB97M-V": [-0.1, 2.2, 3.7, 4.9], "spread": [3.1, 2.5, 2.2, 1.8]}}, "log10_reverse_rate_constant_per_second": {"r²SCAN+rVV10": [5.7, 7.0, 7.8, 8.5], "rev-vdW-DF2": [6.3, 7.5, 8.3, 8.8], "optB88-vdW": [5.6, 6.9, 7.8, 8.4], "HSE06-D3(BJ)": [5.1, 6.5, 7.4, 8.1], "ωB97M-V": [1.1, 3.3, 4.7, 5.8], "spread": [5.2, 4.2, 3.6, 3.0]}, "log10_rate_of_first_reaching_its_product_per_site_per_second": {"r²SCAN+rVV10": [-2.8, -2.8, -2.8, -2.7], "rev-vdW-DF2": [-4.2, -3.9, -3.7, -3.5], "optB88-vdW": [-1.0, -1.3, -1.5, -1.6], "HSE06-D3(BJ)": [-3.5, -3.4, -3.2, -3.1], "ωB97M-V": [-5.6, -5.1, -4.7, -4.4], "spread": [4.6, 3.8, 3.2, 2.8]}, "log10_rate_per_site_per_second_if_it_were_the_only_reaction": {"r²SCAN+rVV10": [-8.5, -9.8, -10.6, -11.2], "rev-vdW-DF2": [-10.5, -11.4, -12.0, -12.4], "optB88-vdW": [-6.6, -8.2, -9.3, -10.1], "HSE06-D3(BJ)": [-8.6, -9.8, -10.6, -11.2], "ωB97M-V": [-6.8, -8.4, -9.4, -10.2], "spread": [3.9, 3.2, 2.7, 2.3]}}, {"equation": "Mo(cht)(CO)₃ → Mo(cht)(CO)₂* + CO", "vibrations": "calculated and estimated", "over_its_transition_state_from_the_bound_molecule": {"log10_prefactor_per_second_at_250_C": 13.2, "arrhenius_activation_energy_eV_at_250_C": {"r²SCAN+rVV10": 1.72, "rev-vdW-DF2": 1.73, "optB88-vdW": 1.72, "HSE06-D3(BJ)": 1.76, "ωB97M-V": 1.58}, "log10_rate_constant_per_second": {"r²SCAN+rVV10": [-7.2, -3.3, -0.7, 1.2], "rev-vdW-DF2": [-7.4, -3.5, -0.8, 1.1], "optB88-vdW": [-7.3, -3.4, -0.7, 1.2], "HSE06-D3(BJ)": [-7.8, -3.8, -1.1, 0.9], "ωB97M-V": [-5.6, -2.0, 0.4, 2.2], "spread": [2.2, 1.8, 1.5, 1.3]}}, "log10_reverse_rate_constant_per_second": {"r²SCAN+rVV10": [11.2, 11.6, 11.8, 12.0], "rev-vdW-DF2": [11.4, 11.7, 12.0, 12.1], "optB88-vdW": [11.2, 11.5, 11.8, 12.0], "HSE06-D3(BJ)": [10.2, 10.7, 11.1, 11.4], "ωB97M-V": [8.8, 9.6, 10.2, 10.6], "spread": [2.6, 2.1, 1.8, 1.5]}, "desorption_of_its_by_product": {"log10_rate_constant_per_second": {"r²SCAN+rVV10": ["at once", "at once", "at once", "at once"], "rev-vdW-DF2": ["at once", "at once", "at once", "at once"], "optB88-vdW": [12.8, "at once", "at once", "at once"], "HSE06-D3(BJ)": ["at once", "at once", "at once", "at once"], "ωB97M-V": ["at once", "at once", "at once", "at once"]}}, "log10_chance_that_a_colliding_molecule_reacts_before_it_leaves": {"r²SCAN+rVV10": [-17.3, -15.0, -13.4, -12.3], "rev-vdW-DF2": [-18.7, -16.1, -14.4, -13.1], "optB88-vdW": [-15.3, -13.4, -12.1, -11.1], "HSE06-D3(BJ)": [-16.9, -14.7, -13.2, -12.1], "ωB97M-V": [-15.3, -13.4, -12.1, -11.1], "spread": [3.4, 2.7, 2.3, 2.0]}, "log10_rate_per_site_per_second_if_it_were_the_only_reaction": {"r²SCAN+rVV10": [-13.1, -10.9, -9.3, -8.2], "rev-vdW-DF2": [-14.5, -12.0, -10.3, -9.0], "optB88-vdW": [-11.1, -9.3, -8.0, -7.0], "HSE06-D3(BJ)": [-12.7, -10.6, -9.1, -8.0], "ωB97M-V": [-11.1, -9.3, -8.0, -7.0], "spread": [3.4, 2.7, 2.3, 2.0]}}]}, "run_times": ["placing of the adsorbate's starts, by geometry alone: 6 s on 4 vCPUs (Intel Xeon).", "relaxations with a learned potential, and not DFT, 2 runs (131 atoms): 2 to 59 s each on one shared H100.", "anneals by molecular dynamics, and relaxations with a learned potential, and not DFT, 3 runs (129 to 131 atoms): 13 to 68 s each on one shared H100.", "search for poses with the learned potential PET-MAD-S 1.6.0 and D3 (131 atoms): 1,396 s on 16 vCPUs (AMD EPYC).", "r²SCAN+rVV10 relaxation, with the learned potential PET-MAD choosing the steps, 13 runs (109 to 131 atoms): 42 to 534 s each on 16 vCPUs (AMD EPYC, Intel Xeon).", "r²SCAN+rVV10 single point, with a search for lower electronic states, 15 runs (109 to 131 atoms): 48 to 455 s each on 16 vCPUs (AMD EPYC, Intel Xeon).", "r²SCAN+rVV10 relaxation of a molecule in the DFT code, with the learned potential PET-MAD choosing the steps (22 atoms): 38 s on 16 vCPUs (AMD EPYC).", "r²SCAN+rVV10 single point of a molecule in the DFT code, with a search for lower electronic states (22 atoms): 77 s on 16 vCPUs (AMD EPYC).", "search for the step's paths with the learned potential PET-MAD and D3(BJ), 2 runs (131 atoms): 3,652 to 6,687 s each on 32 vCPUs (AMD EPYC).", "first guesses at the step's saddles with the learned potential PET-MAD and D3(BJ), 2 runs (131 atoms): 386 to 541 s each on 16 vCPUs (Intel Xeon).", "searches for saddles and their ends with a learned potential, and not DFT, 6 runs (131 atoms): 24 to 365 s each on one shared H100.", "turning groups about their bonds, with no energies, 2 runs: 2 s each on 4 vCPUs (AMD EPYC).", "checks of the proposed structures with the learned potential PET-MAD and D3(BJ), 2 runs (131 atoms): 467 to 608 s each on 8 vCPUs (AMD EPYC).", "r²SCAN+rVV10 search for saddles and their ends in the DFT code, with the learned potential PET-MAD choosing the steps, 2 runs (131 atoms): 2,265 to 15,842 s each on 32 vCPUs (Intel Xeon).", "r²SCAN+rVV10 search for saddles and their ends in the DFT code, with the learned potential PET-MAD choosing the steps, 2 runs (131 atoms): 1,200 to 3,011 s each on 16 vCPUs (AMD EPYC, Intel Xeon).", "rev-vdW-DF2 single point of a molecule in the DFT code, with a search for lower electronic states (22 atoms): 23 s on 16 vCPUs (AMD EPYC).", "optB88-vdW single point of a molecule in the DFT code, with a search for lower electronic states (22 atoms): 21 s on 16 vCPUs (AMD EPYC).", "HSE06-D3(BJ) single point of a molecule in the DFT code, with a search for lower electronic states (22 atoms): 9 s on one H200.", "ωB97M-V single point of a molecule in the DFT code, with a search for lower electronic states (22 atoms): 19 s on one H200.", "rev-vdW-DF2 single point, with a search for lower electronic states, 2 runs (109 to 131 atoms): 34 to 72 s each on 16 vCPUs (AMD EPYC, Intel Xeon).", "optB88-vdW single point, with a search for lower electronic states, 2 runs (109 to 131 atoms): 43 to 164 s each on 16 vCPUs (AMD EPYC, Intel Xeon).", "HSE06-D3(BJ) single point, with a search for lower electronic states (109 atoms): 16 s on one H200.", "ωB97M-V single point, with a search for lower electronic states (109 atoms): 32 s on one H200.", "rev-vdW-DF2 single points on 4 structures in the DFT code, with a search for lower electronic states, 2 runs (131 atoms): 165 to 217 s each on 16 vCPUs (AMD EPYC).", "optB88-vdW single points on 4 structures in the DFT code, with a search for lower electronic states, 2 runs (131 atoms): 189 to 777 s each on 16 vCPUs (AMD EPYC, Intel Xeon).", "HSE06-D3(BJ) single points on 4 structures in the DFT code, with a search for lower electronic states, 2 runs (131 atoms): 852 to 870 s each on 16 vCPUs (AMD EPYC).", "ωB97M-V single points on 4 structures in the DFT code, with a search for lower electronic states (131 atoms): 2,976 s on 16 vCPUs (AMD EPYC).", "r²SCAN+rVV10 relaxation of a molecule in the DFT code, with the learned potential PET-MAD choosing the steps (2 atoms): 27 s on 8 vCPUs (Intel Xeon).", "r²SCAN+rVV10 single point of a molecule in the DFT code, with a search for lower electronic states (2 atoms): 21 s on 8 vCPUs (Intel Xeon).", "rev-vdW-DF2 single point of a molecule in the DFT code, with a search for lower electronic states (2 atoms): 23 s on 8 vCPUs (Intel Xeon).", "optB88-vdW single point of a molecule in the DFT code, with a search for lower electronic states (2 atoms): 23 s on 8 vCPUs (Intel Xeon).", "HSE06-D3(BJ) single point of a molecule in the DFT code, with a search for lower electronic states (2 atoms): 19 s on 8 vCPUs (Intel Xeon).", "ωB97M-V single point of a molecule in the DFT code, with a search for lower electronic states (2 atoms): 54 s on 8 vCPUs (Intel Xeon).", "a run of the DFT code that needed more memory (129 atoms): 751 s on 16 vCPUs (Intel Xeon).", "ωB97M-V single points on 4 structures in the DFT code, with a search for lower electronic states (131 atoms): 2,872 s on 32 vCPUs (Intel Xeon).", "r²SCAN+rVV10 force constants by finite differences in the DFT code, 15 runs (22 to 131 atoms): 55 to 1,718 s each on 16 vCPUs (AMD EPYC, Intel Xeon).", "HSE06-D3(BJ) single point, with a search for lower electronic states (131 atoms): 288 s on 16 vCPUs (AMD EPYC).", "ωB97M-V single point, with a search for lower electronic states (131 atoms): 3,273 s on 16 vCPUs (Intel Xeon)."]}